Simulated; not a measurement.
{"formula": "Li2NiMn2TiO8", "space_group": "C2/m", "property": "effective masses", "method": {"name": "r²SCAN+U without spin–orbit coupling or phonons, as the bare bands' conductivity masses, averaged over each edge's carriers at 300 K", "program": "The DFT code and BoltzTraP2 26.3.1", "known_error": "We have no test on magnets, whose masses depend strongly on the functional and the U."}, "notes": ["A carrier's mass is the harmonic mean over directions.", "The distance to the next band is the least at one k-point, among the states within 0.1 eV of the edge.", "The moments are held in their order, which a real crystal may have lost at 300 K. Another order, even of nearly the same energy, can halve or double a heavy mass.", "Values are capped at 50 mₑ. A heavier mass is only rough, and the interpolation's noise can make it far too light.", "These masses can depend strongly on the U, and with the same U two codes differed by a quarter in one of our tests. Real carriers in such a crystal may hop as small polarons, which are left out.", "The remaining notes are on the crystal's structure and ground state.", "In our tests on oxides, the gap in r²SCAN with a U missed measured ones by 0.5 eV on average, and was about as often too wide as too narrow.", "r²SCAN+U can choose the wrong magnetic order, or give one to a crystal that really has none."], "caution": "Some of these results are doubtful; see the notes after them.", "values": {"electron_mass_mₑ": 2.9, "electron_masses_by_direction_mₑ": {"along b": 1.3, "at 5° from a": 5.3, "at 5° from the normal to the ab plane": 22}, "electron_density_of_states_mass_mₑ": 7.6, "effective_density_of_conduction_states_at_300_K_per_cm3": 5.3e+20, "distance_to_the_next_conduction_band_of_its_spin_eV": 0.0, "hole_mass_mₑ": 2.6, "hole_masses_by_direction_mₑ": {"at 18° from the normal to the ab plane": 1.2, "along b": 3.1, "at 18° from a": "over 50"}, "hole_density_of_states_mass_mₑ": 5.7, "effective_density_of_valence_states_at_300_K_per_cm3": 3.4e+20, "distance_to_the_next_valence_band_of_its_spin_eV": 0.46}, "structure": {"cell": {"a": 10.097, "b": 5.753, "c": 5.873, "beta": 124.74}, "sites": [["Li", "4i", 0.3843, 0, 0.1415], ["Ni", "2a", 0, 0, 0], ["Mn", "4f", 0.25, 0.25, 0.5], ["Ti", "2c", 0, 0, 0.5], ["O", "4i", 0.2411, 0, 0.7135], ["O", "4i", 0.2457, 0, 0.2831], ["O", "8j", 0.0217, 0.2329, 0.2833]], "relaxed_in": "r²SCAN+U (U = 2.4 eV on Ni, 1.7 eV on Mn and 1.4 eV on Ti)", "starting_structure": "a calculated one from the Materials Project"}, "ground_state": {"method": "r²SCAN+U", "program": "dft", "energy_above_hull_meV_per_atom": 30, "magnetic_order": "antiferromagnetic"}, "notes_on_the_results": {"notes": ["Holes: 1.22 mₑ at 18° from the normal to the ab plane, 3.11 along b and 68 at 18° from a, with a harmonic mean of 2.59. Their density-of-states mass, with all bands and valleys, is 5.73 mₑ. At the edge's own wavevector, the next band of its spin lies 0.78 eV lower. Among the states within 0.1 eV of the edge, that vertical distance falls to about 0.46 eV.", "The gap of these bands, 1.51 eV, is well under HSE06's, 2.60, but HSE06 can overstate the gaps of such compounds, so either may be the nearer.", "The magnetic cell is twice as large as the crystal's primitive cell. That folds the bands, so the next band can be the same one, brought from another wavevector.", "A check of the slopes at some points suggests that the interpolation makes the electrons about 8% too heavy.", "The remaining notes are on the crystal's structure and ground state.", "In rougher runs, whose k-points may differ, another magnetic order lies only 0.8 meV per Ni or Mn atom above the one that is given, and has a gap in r²SCAN+U that is about 0.4 eV narrower."]}, "run_times": {"this_property": ["r²SCAN+U single point with band energies, 7 runs (28 atoms, 160 k-points, spin-polarised): from 38 s (bands at 90 k-points) to 2.8 min (bands at 320 k-points) on 16 vCPUs (Intel Xeon), summing to 10 min.", "BoltzTraP2, band interpolation and Boltzmann transport (28 atoms, 10 bands, 649 irreducible k-points): 25 s on 4 vCPUs (AMD EPYC).", "Together these used 2.8 vCPU-hours."]}}